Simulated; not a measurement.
{"formula": "Ba4VN4", "space_group": "P-1", "property": "Bader charges", "method": {"name": "r²SCAN, with Bader's analysis of the density", "program": "our DFT code", "known_error": "In our tests on over 100 crystals, our DFT code's and VASP's mean charges of an element differed by 0.01 e in the median, and by about 0.3 e at most, in perchlorates, where our DFT code's match a calculation with all the electrons."}, "notes": ["Sites are numbered by element in the order of the structure's list, and are given only where an element's atoms differ by 0.05 e or more.", "A Bader charge is not an oxidation state: in a salt it's usually smaller, and in an alloy it also counts how the atoms share the space.", "Our own script averages the atoms' charges, and gives any maximum of the density on a bond between two like atoms of a non-metal or metalloid to those atoms."], "caution": "The crystal's structure or ground state is in some doubt; see the notes after the results.", "structure": {"cell": {"a": 6.666, "b": 7.185, "c": 9.863, "alpha": 69.52, "beta": 75.48, "gamma": 69.77}, "sites": [["Ba", "2i", 0.0858, 0.2429, 0.4439], ["Ba", "2i", 0.1733, 0.1803, 0.0277], ["Ba", "2i", 0.3893, 0.6968, 0.8543], ["Ba", "2i", 0.4, 0.3012, 0.6585], ["V", "2i", 0.1768, 0.685, 0.2187], ["N", "2i", 0.0599, 0.0944, 0.7839], ["N", "2i", 0.1336, 0.4949, 0.1542], ["N", "2i", 0.245, 0.5538, 0.4046], ["N", "2i", 0.4143, 0.7601, 0.1027]], "relaxed_in": "r²SCAN", "starting_structure": "a calculated one from the Materials Project"}, "values": {"mean_charges_e": {"Ba": 1.19, "V": 1.85, "N": -1.66}, "charges_of_unlike_sites_e": {"Ba1": 1.12, "Ba2": 1.36, "Ba3": 1.28, "Ba4": 1.01}, "mean_basin_volumes_Å3": {"Ba": 30.5, "V": 8.1, "N": 18.8}}, "ground_state": {"method": "r²SCAN", "program": "our DFT code", "energy_above_hull_meV_per_atom": 26, "magnetic_order": "none"}, "notes_on_the_results": {"notes": ["The remaining notes are on the crystal's structure and ground state.", "In r²SCAN, a gap as narrow as this crystal's is often half the real one, or less."]}, "run_times": {"this_property": ["Our DFT code, r²SCAN single point with Bader charges (18 atoms, 120 k-points): 24 s on 16 vCPUs (Intel Xeon)."]}}